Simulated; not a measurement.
{"reaction": "MoCl3(OH)2 → MoCl2(OH)2 + Cl", "what": "Loss of Cl from trichlorodihydroxomolybdenum as a radical, in the gas", "ligands": {"OH": "hydroxo"}, "about": "Each species is calculated as one uncharged molecule in vacuum, in its lowest form found, whatever its form in a real solid, liquid or vapour. Molecules are chosen to fill series, and some have never been made.", "series": ["Loss of Cl from MoCl3Z2 as a radical, in the gas", "Loss of Cl from MoClₙ(OH)₅₋ₙ as a radical, in the gas"], "method": {"program": "The DFT code, in Gaussian basis sets, with all electrons and scalar relativity (X2C).", "structures": "Shapes, conformers and spins were searched with the learned potential OrbMol-v2. The lowest few of each spin were then relaxed in PBE0-D3(BJ), which also gave the harmonic vibrations. That used x2c-TZVPPall on C and H, and the energies' basis on other atoms.", "energies": "Single points on those structures, each with a search for lower electronic states, in x2c-TZVPPall (quadruple zeta from K on) with added diffuse functions, and with no counterpoise correction. Open shells are unrestricted, and so is a singlet where that lowers it. Each species has the spin that is lowest in ωB97M-V, which is the main method. ωB97M(2) is a double hybrid. Its second-order term can fail badly for a partly filled d shell, above all in the first row.", "CCSD(T)": "On restricted Hartree–Fock orbitals, in x2c-TZVPPall, plus MP2's change on going to x2c-QZVPPall with added diffuse functions. Hf to Hg instead have cc-pwCVTZ-PP and cc-pwCVQZ-PP, with core potentials. The valence is correlated, with any shells just under it, and the rest is frozen. It isn't extrapolated to a complete basis.", "thermal_terms": "An ideal gas at 1 bar, of rigid rotors with PBE0-D3(BJ)'s unscaled harmonic vibrations. The entropy of modes under about 100 cm⁻¹ is damped by Grimme's formula. Only one conformer counts, so entropies and free energies of floppy molecules are rough. All the methods share these terms, and the spin–orbit shift.", "charges_and_bond_orders": "Intrinsic charges and spin populations come from the DFT code's own form of intrinsic atomic orbitals, and bond orders are Wiberg–Mayer indices in similar orbitals.", "spin_orbit_coupling": "Its shift is that of self-consistent two-component PBE0, in a triple-zeta basis with spin–orbit core potentials on heavy atoms. A light degenerate radical has its first-order lowering instead, and a free F, Cl or Br atom has its hydride's shift plus that lowering (an atom's from the DFT code's built-in PBE atom)."}, "check_against_measurements": "On 30 measured transition metals' bond enthalpies (nearly all to F, Cl or methyl, and none of them to Zr or Hf), ωB97M-V is off by a mean of 18 kJ/mol (4.8%), and passes the marks that were set beforehand. Its changes between like molecules are 23% off, and 47 of the 49 clear ones have the right sign. The other methods' mean errors are PBE0-D3(BJ) 3.7%, r²SCAN-D4 6.2%, ωB97M(2) 5.3%, CCSD(T) 3.8% on 25. CCSD(T)'s leaves out 1 case with a free Cu atom or opposed spins, withheld by a rule made after this check showed that such values can be far off.", "check_of_the_search": "Of 139 random reactions that were searched again, with 2.5 times the effort and other random starts, 0 of 263 species and 2 of 32 saddles came out over 4 kJ/mol lower. The largest fall in a barrier was 41 kJ/mol (13%). The reaction enthalpies moved by a mean of 0.1 kJ/mol (0.04%). That leaves out 1 whose repeat hadn't ended.", "products_less_reactants": {"enthalpy_at_298_K_kJ_per_mol": {"ωB97M-V": 230.9, "PBE0-D3(BJ)": 242.9, "r²SCAN-D4": 268.8, "ωB97M(2)": 247.9, "CCSD(T)": 236.1}, "agreement": "The 5 values agree on its sign. They span 38 kJ/mol, or 16% of ωB97M-V's.", "its_parts_kJ_per_mol": {"ωB97M-V electronic energy": 236.2, "spin–orbit shift": -3.4, "PBE0-D3(BJ) zero-point energy": -4.3, "heating to 298 K": 2.4}, "PBE0-D3(BJ)_entropy_at_298_K_J_per_mol_K": 140, "ωB97M-V_Gibbs_energy_at_1_bar_kJ_per_mol": {"298 K": 189, "500 K": 161, "700 K": 132}, "D3(BJ)_dispersion's_part_of_PBE0's_value_kJ_per_mol": 9.1}, "the_broken_bond_in_PBE0-D3(BJ)": {"ligand": "Cl", "distances_Å": {"Mo–Cl": 2.376}, "bond_order": 0.65, "relaxed_force_constant_N_per_m": 129, "ligand's_intrinsic_charge_e": -0.47, "ligand's_Bader_charge_e": -0.59, "electronic_energy_to_part_the_unrelaxed_fragments_kJ_per_mol": 316, "their_relaxation_afterwards_kJ_per_mol": {"the rest": -67, "the ligand": 0}}, "ceilings_on_the_rate": {"method": "A rough ceiling, as no path was searched: the equilibrium constant, times the rate at which the two products would rejoin if every collision of hard spheres 5 Å across did so, and at most kT/h. A barrier to rejoining, a change of spin or the need to line up makes the real rate lower, perhaps by powers of ten. It's the forward rate alone, in the high-pressure limit, so a small molecule at a reactor's pressure can be far slower, and a surface far faster. The rates aren't checked against measurements, and an error of 10 kJ/mol changes one 8-fold at 300 °C. The methods share their entropies, whose error can be tenfold too, and isn't in the spread.", "200 °C": {"log10_of_the_rate_per_s": {"ωB97M-V": -8.3, "PBE0-D3(BJ)": -9.6, "r²SCAN-D4": -12.5, "ωB97M(2)": -10.2, "CCSD(T)": -8.9}, "spread_across_methods_in_powers_of_ten": 4.2, "in_ωB97M-V": {"set_by": "the products' parting", "ΔH_kJ_per_mol": 231, "log10_of_the_prefactor_of_exp(−ΔH/RT)_per_s": 17.2}}, "300 °C": {"log10_of_the_rate_per_s": {"ωB97M-V": -3.9, "PBE0-D3(BJ)": -5.0, "r²SCAN-D4": -7.4, "ωB97M(2)": -5.5, "CCSD(T)": -4.4}, "spread_across_methods_in_powers_of_ten": 3.5, "in_ωB97M-V": {"set_by": "the products' parting", "ΔH_kJ_per_mol": 231, "log10_of_the_prefactor_of_exp(−ΔH/RT)_per_s": 17.1}}, "400 °C": {"log10_of_the_rate_per_s": {"ωB97M-V": -0.8, "PBE0-D3(BJ)": -1.7, "r²SCAN-D4": -3.7, "ωB97M(2)": -2.1, "CCSD(T)": -1.2}, "spread_across_methods_in_powers_of_ten": 2.9, "in_ωB97M-V": {"set_by": "the products' parting", "ΔH_kJ_per_mol": 230, "log10_of_the_prefactor_of_exp(−ΔH/RT)_per_s": 17.1}}}, "species": [{"species": "MoCl3(OH)2", "name": "trichlorodihydroxomolybdenum", "formula": "H2Cl3MoO2", "spin": "doublet", "⟨S²⟩_in_ωB97M-V": 0.755, "starts_relaxed": {"by the learned potential": 32, "by DFT, until clearly higher": 8}, "in_PBE0-D3(BJ)": {"bonds_to_the_centre": [{"ligand": "Cl", "count": 1, "distances_Å": {"Mo–Cl": 2.376}, "bond_order": 0.65, "relaxed_force_constant_N_per_m": 129, "ligand's_intrinsic_charge_e": -0.47}, {"ligand": "Cl", "count": 1, "distances_Å": {"Mo–Cl": 2.239}, "bond_order": 0.99, "relaxed_force_constant_N_per_m": 261, "ligand's_intrinsic_charge_e": -0.27}, {"ligand": "Cl", "count": 1, "distances_Å": {"Mo–Cl": 2.274}, "bond_order": 0.91, "relaxed_force_constant_N_per_m": 233, "ligand's_intrinsic_charge_e": -0.31}, {"ligand": "OH", "count": 2, "distances_Å": {"Mo–O": 1.833}, "bond_order": 1.07, "relaxed_force_constant_N_per_m": 388, "ligand's_intrinsic_charge_e": -0.24}], "angles_degrees": {"Cl–Mo–Cl": [91, 94, 175], "Cl–Mo–O": [85, 93, 114], "O–Mo–O": [132]}, "centre's_charge_e": {"intrinsic": 1.52, "Bader": 2.37}, "centre's_intrinsic_spin_population": 0.86, "dipole_moment_D": 2.21, "highest_filled_level_eV": -7.48, "orbital_gap_eV": 2.76, "zero_point_energy_kJ_per_mol": 81.7, "entropy_at_298_K_J_per_mol_K": 407, "strongest_harmonic_infrared_bands_[cm⁻¹,km/mol]": [[388, 157], [478, 231], [655, 525], [709, 79], [3822, 340]], "atoms_Å": "Mo 0.000 0.000 0.000; Cl 0.617 -1.566 -1.676; Cl 0.786 1.697 -1.231; Cl -0.659 1.346 1.710; O -1.723 -0.471 -0.414; H -1.865 -1.253 -0.960; O 1.283 -0.822 1.020; H 1.646 -1.660 0.710"}}, {"species": "MoCl2(OH)2", "name": "dichlorodihydroxomolybdenum", "formula": "H2Cl2MoO2", "spin": "triplet", "⟨S²⟩_in_ωB97M-V": 2.009, "spins_tried": ["singlet", "triplet"], "electronic_energies_of_other_low_spins_over_this_one_kJ_per_mol": {"broken-symmetry singlet (a mixture of spins, with ⟨S²⟩ = 1.00 in ωB97M-V)": {"ωB97M-V": 33.7, "PBE0-D3(BJ)": 34.8, "r²SCAN-D4": 38.0, "ωB97M(2)": 34.0}}, "starts_relaxed": {"by the learned potential": 66, "by DFT, until clearly higher": 12}, "in_PBE0-D3(BJ)": {"bonds_to_the_centre": [{"ligand": "Cl", "count": 1, "distances_Å": {"Mo–Cl": 2.261}, "bond_order": 0.9, "relaxed_force_constant_N_per_m": 254, "ligand's_intrinsic_charge_e": -0.38}, {"ligand": "Cl", "count": 1, "distances_Å": {"Mo–Cl": 2.273}, "bond_order": 0.93, "relaxed_force_constant_N_per_m": 241, "ligand's_intrinsic_charge_e": -0.37}, {"ligand": "OH", "count": 2, "distances_Å": {"Mo–O": 1.861}, "bond_order": 1.0, "relaxed_force_constant_N_per_m": 414, "ligand's_intrinsic_charge_e": -0.33}], "angles_degrees": {"Cl–Mo–Cl": [104], "Cl–Mo–O": [98, 118], "O–Mo–O": [115]}, "centre's_charge_e": {"intrinsic": 1.41, "Bader": 2.09}, "centre's_intrinsic_spin_population": 1.8, "dipole_moment_D": 1.69, "highest_filled_level_eV": -6.83, "orbital_gap_eV": 4.11, "zero_point_energy_kJ_per_mol": 77.4, "entropy_at_298_K_J_per_mol_K": 382, "strongest_harmonic_infrared_bands_[cm⁻¹,km/mol]": [[393, 89], [456, 150], [722, 413], [772, 97], [3817, 210]], "atoms_Å": "Mo 0.000 0.000 0.000; Cl -1.165 -1.760 -0.811; Cl -1.474 1.727 -0.111; O 1.338 0.726 -1.070; H 1.187 1.581 -1.488; O 0.332 0.055 1.830; H -0.147 0.692 2.372"}}, {"species": "Cl", "name": "chlorine atom", "formula": "Cl", "smiles": "[Cl]", "spin": "doublet", "⟨S²⟩_in_ωB97M-V": 0.752}], "run_times": ["search over shapes, conformers and spins, with the learned potential OrbMol-v2, 2 runs (7 to 8 atoms): 43 to 61 s each on 4 vCPUs (AMD EPYC).", "PBE0-D3(BJ) relaxations and vibrations, in the DFT code, 3 runs (1 to 8 atoms): 5 to 2,597 s each on 4 vCPUs (AMD EPYC, Intel Xeon).", "single points in four functionals, with PBE0's charges and bond orders, in the DFT code, 4 runs (1 to 8 atoms): 7 to 167 s each on 4 vCPUs (AMD EPYC, Intel Xeon).", "PBE0 single points without and with spin–orbit coupling, in the DFT code, 3 runs (2 to 8 atoms): 3 to 64 s each on 4 vCPUs (AMD EPYC).", "CCSD(T) in a triple-zeta basis, and MP2 in a quadruple-zeta one, in the DFT code (8 atoms): 621 s on 16 vCPUs (AMD EPYC).", "CCSD(T) in a triple-zeta basis, and MP2 in a quadruple-zeta one, in the DFT code (7 atoms): 307 s on 8 vCPUs (AMD EPYC).", "CCSD(T) in a triple-zeta basis, and MP2 in a quadruple-zeta one, in the DFT code (1 atoms): 4 s on 4 vCPUs (AMD EPYC).", "PBE0-D3(BJ) single points of the two unrelaxed fragments, in the DFT code (7 atoms): 9 s on 4 vCPUs (AMD EPYC)."]}